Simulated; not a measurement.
{"formula": "Tl3Ac2PuS6", "space_group": "C2/m", "property": "orbital make-up of the electronic states", "method": {"name": "r²SCAN+rVV10, with Löwdin's projections of the states", "program": "our DFT code", "known_error": "In our tests on 61 crystals, our DFT code and VASP agreed within 0.05 eV on a centre and 1 point on a share nine times in ten, but another choice of orbitals often changes a share by 10 to 60% of itself, and typically moves a centre by 0.1 eV, or by 0.3 for an early metal's d and 0.7 for a metal's p."}, "notes": ["Our DFT code projects the states on free atoms' orbitals, made orthogonal by Löwdin's method, and our own script averages over energy, so counts and shares are approximate.", "A shell's centre is the mean energy of the middle 80% of its filled states, over all its element's atoms, and its marks are the means around their 10% and 90% points. Its count includes its share of the bonds, so a formally empty shell has one too.", "Energies are from the valence-band top, and states are counted down to −12 eV, or −17 for Tl 6s, Tl 6p, Ac 6d, Pu 6d and S 3p. A shell may have gaps between its marks, so its centre is a mean and needn't be a level. Weight in a distant band can pull a mark far out, and the centre too.", "In reality the 5f states of Pu are much changed by spin–orbit coupling and by correlation, which are left out, so their figures are only a rough guide.", "The shares of the highest filled and the lowest empty state are means over any states that are degenerate with them. Those within 0.3 eV can differ, since a flatter band nearby can outweigh that state.", "The rest of the states lies in shells that aren't named, such as most elements' outer s, or in no orbital, as between the atoms. Most metals' empty p shells aren't projected on, so their neighbours' counts and shares take in part of that weight.", "The d shells of Ac and Pu are wide enough to take in part of the neighbours' states, so their weight in the filled states can be too high.", "The f shell of Ac is empty in the free atom, so its count is mixed in from other states, and its weight in the filled states depends much on the projection.", "These states are calculated without spin–orbit coupling, which would split Tl 6p.", "The remaining notes are on the crystal's structure and ground state.", "A partly filled 5f shell has several states in r²SCAN, and a calculation can end in one that is up to 0.1 eV per atom above the lowest, with another gap and another ranking of the magnetic orders.", "r²SCAN puts the filled 5f levels of plutonium too high and the empty ones too low, so the real gap may be much wider than r²SCAN's.", "With spin–orbit coupling a gap in r²SCAN+rVV10 is usually too narrow, so it needn't be nearer the real one than the gap without.", "r²SCAN+rVV10 can choose the wrong magnetic order, or give one to a crystal that really has none."], "caution": "The crystal's structure or ground state is in some doubt; see the notes after the results.", "structure": {"cell": {"a": 7.486, "b": 12.911, "c": 7.736, "beta": 108.7}, "sites": [["Tl", "2a", 0, 0, 0], ["Tl", "4g", 0, 0.3335, 0], ["Ac", "4h", 0, 0.1666, 0.5], ["Pu", "2d", 0, 0.5, 0.5], ["S", "4i", 0.2536, 0, 0.7139], ["S", "8j", 0.2282, 0.3416, 0.7087]], "relaxed_in": "r²SCAN+rVV10", "starting_structure": "a calculated one from the Alexandria database"}, "values": {"filled_shells": {"Tl 6s": {"electrons_per_atom": 1.9, "centre_eV": -4.73, "lower_mark_eV": -6.0, "upper_mark_eV": -1.4}, "Tl 6p": {"electrons_per_atom": 0.9, "centre_eV": null, "lower_mark_eV": null, "upper_mark_eV": -2.1}, "Ac 6d": {"electrons_per_atom": 1.7, "centre_eV": null, "lower_mark_eV": null, "upper_mark_eV": -1.8}, "Ac 5f": {"electrons_per_atom": 0.4, "centre_eV": -2.88, "lower_mark_eV": -8.5, "upper_mark_eV": -1.4}, "Pu 6d": {"electrons_per_atom": 2.0, "centre_eV": null, "lower_mark_eV": null, "upper_mark_eV": -1.9}, "Pu 5f": {"electrons_per_atom": 5.3, "centre_eV": -0.58, "lower_mark_eV": -2.0, "upper_mark_eV": 0.0}, "S 3p": {"electrons_per_atom": 4.6, "centre_eV": -2.6, "lower_mark_eV": -4.2, "upper_mark_eV": -1.6}}, "shares_within_0.3_eV_of_the_valence_band_top_percent": {"Pu 5f": 92, "S 3p": 5, "Ac 6d": 1, "the rest": 1}, "shares_within_0.3_eV_of_the_conduction_band_bottom_percent": {"Pu 5f": 86, "S 3p": 6, "Ac 6d": 3, "Tl 6p": 2, "Ac 5f": 1, "the rest": 1}, "shares_of_the_highest_filled_state_percent": {"Pu 5f": 98, "S 3p": 1}, "shares_of_the_lowest_empty_state_percent": {"Pu 5f": 87, "Ac 6d": 6, "S 3p": 3, "Tl 6p": 2, "the rest": 1}}, "ground_state": {"method": "r²SCAN+rVV10", "program": "our DFT code", "energy_above_hull_meV_per_atom": 38, "magnetic_order": "antiferromagnetic", "kind_of_order_is_decided_in_this_method": false}, "notes_on_the_results": {"notes": ["Part of Tl 6p lies far down, among the s bands, which pull its lower mark down to −12.6 eV, and can pull its centre too, which comes out at −4.39 eV, so neither is given as a value.", "Part of Ac 6d lies far down, among the s bands, which pull its lower mark down to −12.4 eV, and can pull its centre too, which comes out at −4.50 eV, so neither is given as a value.", "Part of Pu 6d lies far down, among the s bands, which pull its lower mark down to −12.9 eV, and can pull its centre too, which comes out at −4.97 eV, so neither is given as a value.", "The remaining notes are on the crystal's structure and ground state.", "The ground state's moments on plutonium are the spins alone, without the orbital moments that spin–orbit coupling brings. The real moments on plutonium, and their order, may be quite different, or they may vanish.", "The magnetic order is undecided, since the lowest states are too close to rank with confidence.", "The ground state's band edges weren't searched for again with spin–orbit coupling, so its gap with that may be too wide."]}, "run_times": {"this_property": ["Our DFT code, r²SCAN+rVV10 single point with density of states (24 atoms, 48 k-points, 320-point k-mesh for the density of states, spin-polarised): 8.3 min on 16 vCPUs (Intel Xeon)."]}}